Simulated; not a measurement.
{"formula": "SmAsSe", "space_group": "P4/nmm", "property": "orbital make-up of the electronic states", "method": {"name": "r²SCAN, with Löwdin's projections of the states", "program": "our DFT code", "known_error": "In our tests on 61 crystals, our DFT code and VASP agreed within 0.05 eV on a centre and 1 point on a share nine times in ten, but another choice of orbitals often changes a share by 10 to 60% of itself, and typically moves a centre by 0.1 eV, or by 0.3 for an early metal's d and 0.7 for a metal's p."}, "notes": ["Our DFT code projects the states on free atoms' orbitals, made orthogonal by Löwdin's method, and our own script averages over energy, so counts and shares are approximate.", "A shell's centre is the mean energy of the middle 80% of its filled states, over all its element's atoms, and its marks are the means around their 10% and 90% points. Its count includes its share of the bonds, so a formally empty shell has one too.", "Energies are from the Fermi level, and states are counted down to −17 eV. A shell may have gaps between its marks, so its centre is a mean and needn't be a level. Weight in a distant band can pull a mark far out, and the centre too.", "Densities of states are of both spins, and are converged to about 5%, except beside narrow peaks and in dips. Those at the Fermi level are averaged over about 0.1 eV, so beside a steep edge they take in its tail.", "The rest of the states lies in shells that aren't named, such as most elements' outer s, or in no orbital, as between the atoms. Most metals' empty p shells aren't projected on, so their neighbours' counts and shares take in part of that weight.", "The d shell of Sm is wide enough to take in part of the neighbours' states, so its weight in the filled states and at the Fermi level can be too high.", "These states are calculated without spin–orbit coupling, which would split Se 4p.", "The remaining notes are on the crystal's structure and ground state.", "A real form can lie above another if it is made at high pressure or temperature. DFT can also misrank two forms, as r²SCAN puts rutile above anatase, and hcp Co above bcc.", "Sm is calculated as trivalent, with its 4f electrons held in the core, so their moment and levels are left out. Its PAW file is pslibrary's, regenerated with an added f projector that was set by agreement with VASP.", "Sm's empty 4f level may really lie below the conduction band, and narrow the gap."], "caution": "The crystal's structure or ground state is in some doubt; see the notes after the results.", "structure": {"origin_choice": 2, "cell": {"a": 3.957, "c": 8.933}, "sites": [["Sm", "2c", 0.25, 0.25, 0.278], ["As", "2a", 0.75, 0.25, 0], ["Se", "2c", 0.25, 0.25, 0.625]], "relaxed_in": "r²SCAN", "starting_structure": "a calculated one from the Materials Project"}, "values": {"filled_shells": {"Sm 5d": {"electrons_per_atom": 2.0, "centre_eV": null, "lower_mark_eV": null, "upper_mark_eV": -0.8}, "As 4s": {"electrons_per_atom": 1.7, "centre_eV": -10.35, "lower_mark_eV": -12.5, "upper_mark_eV": -5.6}, "As 4p": {"electrons_per_atom": 3.4, "centre_eV": -2.58, "lower_mark_eV": null, "upper_mark_eV": -0.7}, "Se 4p": {"electrons_per_atom": 4.6, "centre_eV": -2.24, "lower_mark_eV": -3.8, "upper_mark_eV": -0.8}}, "states_at_the_fermi_level_per_eV_per_atom": 0.14, "mean_states_per_eV_per_atom_in_ranges_from_the_fermi_level": {"−1.5 to 0 eV": 0.62, "−0.3 to 0 eV": 0.35, "0 to 0.3 eV": 0.062, "0 to 1.5 eV": 0.12}, "shares_at_the_fermi_level_percent": {"As 4p": 41, "Se 4p": 41, "Sm 5d": 10, "As 4s": 5, "the rest": 3}, "states_at_the_fermi_level_per_eV_per_atom_of_its_element": {"Sm 5d": 0.041, "As 4s": 0.02, "As 4p": 0.17, "Se 4p": 0.17}}, "ground_state": {"method": "r²SCAN", "program": "our DFT code", "energy_above_hull_meV_per_atom": 35, "magnetic_order_without_4f_moments": "none"}, "notes_on_the_results": {"notes": ["Part of Sm 5d lies far down, among the s bands, which pull its lower mark down to −10.5 eV, and can pull its centre too, which comes out at −2.95 eV, so neither is given as a value.", "Part of As 4p lies far down, among the s bands, which pull its lower mark down to −6.5 eV, so that isn't given as a value.", "Within 1.5 eV of the Fermi level the density of states, per eV and atom and averaged over about 0.1 eV, is highest (0.84) at −1.35 eV. Within 1.5 eV of the Fermi level it is lowest (0.043) at +0.10 eV.", "The remaining notes are on the crystal's structure and ground state.", "The crystal lies 35 meV per atom above another structure of this formula, one from the Materials Project in space group Pnma."]}, "run_times": {"this_property": ["Our DFT code, r²SCAN single point with density of states (6 atoms, 256 k-points, 2,312-point k-mesh for the density of states): 32 s on 4 vCPUs (AMD EPYC)."]}}